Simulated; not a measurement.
{"formula": "TlYSe2", "space_group": "R-3m", "property": "shifts of the vibrations at Γ with pressure", "method": {"name": "harmonic modes at Γ, from force constants by displacements in r²SCAN+rVV10, in cells with 2% less and more volume, with the shape and atoms relaxed", "program": "The DFT code, with our own scripts for the modes and their slopes", "known_error": "In our tests on 14 insulators without moments, half of 62 measured slopes, all under 10 cm⁻¹ per GPa, were met within 0.4, and nine in ten within 1.1."}, "notes": ["A Grüneisen parameter is −d ln ν/d ln V, and a slope is that times the frequency over the bulk modulus, both at zero pressure and 0 K.", "Under 50 cm⁻¹ neither a Grüneisen parameter nor a slope counts as a value, since a small error in the forces can change them much.", "In our tests, two codes' Grüneisen parameters differed by up to 0.15 for lines above 170 cm⁻¹, and mostly by up to 0.4 for those from 90 to 150, and none under 90 was compared. For a line near 90 cm⁻¹ that pressure softens fast, they were −5.9 and −4.4.", "Polar modes are taken at their transverse frequencies.", "The vibrations are calculated without spin–orbit coupling, which can shift them with such heavy atoms.", "The remaining notes are on the crystal's structure and ground state.", "The gap in r²SCAN+rVV10 is typically 20 to 30% too narrow, by our tests."], "structure": {"cell": {"a": 4.141, "c": 23.077}, "sites": [["Tl", "3a", 0, 0, 0], ["Y", "3b", 0, 0, 0.5], ["Se", "6c", 0, 0, 0.2354]], "relaxed_in": "r²SCAN+rVV10", "starting_structure": "a calculated one from the Materials Project"}, "values": {"highest_mode_slope_cm-1_per_GPa": 4.3, "highest_mode_gruneisen_parameter": 0.97, "least_gruneisen_parameter_of_modes_from_50_cm-1": 0.97, "modes": [{"frequency_cm-1": 47, "symmetry": "Eu", "allowed_in": "infrared", "gruneisen_parameter": null, "slope_cm-1_per_GPa": null, "kinetic_energy_and_motion": "Tl 55%, Se 26%, Y 19%"}, {"frequency_cm-1": 69, "symmetry": "A2u", "allowed_in": "infrared", "gruneisen_parameter": 4.1, "slope_cm-1_per_GPa": 6.1, "kinetic_energy_and_motion": "Tl 53%, Se 42%"}, {"frequency_cm-1": 130, "symmetry": "Eg", "allowed_in": "Raman", "gruneisen_parameter": 1.1, "slope_cm-1_per_GPa": 3.2, "kinetic_energy_and_motion": "Se 100%"}, {"frequency_cm-1": 150, "symmetry": "Eu", "allowed_in": "infrared", "gruneisen_parameter": 1.5, "slope_cm-1_per_GPa": 4.8, "kinetic_energy_and_motion": "Y 61%, Se 39%; stretches Y–Se"}, {"frequency_cm-1": 165, "symmetry": "A1g", "allowed_in": "Raman", "gruneisen_parameter": 1.0, "slope_cm-1_per_GPa": 3.5, "kinetic_energy_and_motion": "Se 100%"}, {"frequency_cm-1": 201, "symmetry": "A2u", "allowed_in": "infrared", "gruneisen_parameter": 0.97, "slope_cm-1_per_GPa": 4.3, "kinetic_energy_and_motion": "Y 75%, Se 23%; stretches Y–Se"}], "bulk_modulus_GPa": 46, "percent_change_of_axes_for_1_percent_of_volume": {"a": 0.34, "c": 0.32}}, "ground_state": {"method": "r²SCAN+rVV10", "program": "dft", "energy_above_hull_meV_per_atom": 0, "magnetic_order": "none"}, "notes_on_the_results": {"notes": ["A separate calculation of its harmonic spectrum, by frozen waves, found no imaginary mode at its own wavevectors."]}, "run_times": {"this_property": ["r²SCAN+rVV10 relaxation in a fixed cell, 5 runs (4 atoms, 392 k-points): from 8 s (1 step) to 17 s (3 steps) on 4 vCPUs (AMD EPYC), summing to 62 s.", "r²SCAN+rVV10 finite-difference Γ-point phonons with their ground state, 3 runs (4 atoms, 196 k-points): 12 to 20 s each on 16 vCPUs (Intel Xeon), summing to 51 s.", "Together these used 18 vCPU-minutes."]}}